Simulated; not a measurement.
{"formula": "Ni6AlSb", "space_group": "P4/mmm", "property": "orbital make-up of the electronic states", "method": {"name": "r²SCAN, with Löwdin's projections of the states", "program": "our DFT code", "known_error": "In our tests on 61 crystals, our DFT code and VASP agreed within 0.05 eV on a centre and 1 point on a share nine times in ten, but another choice of orbitals often changes a share by 10 to 60% of itself, and typically moves a centre by 0.1 eV, or by 0.3 for an early metal's d and 0.7 for a metal's p."}, "notes": ["Our DFT code projects the states on free atoms' orbitals, made orthogonal by Löwdin's method, and our own script averages over energy, so counts and shares are approximate.", "A shell's centre is the mean energy of the middle 80% of its filled states, over all its element's atoms, and its marks are the means around their 10% and 90% points. Its count includes its share of the bonds, so a formally empty shell has one too.", "Energies are from the Fermi level, and states are counted down to −12 eV, or −17 for Al 3p, Sb 5s and Sb 5p. A shell may have gaps between its marks, so its centre is a mean and needn't be a level. Weight in a distant band can pull a mark far out, and the centre too.", "Densities of states are of both spins, and are converged to about 5%, except beside narrow peaks and in dips. Those at the Fermi level are averaged over about 0.1 eV, so beside a steep edge they take in its tail.", "The rest of the states lies in shells that aren't named, such as most elements' outer s, or in no orbital, as between the atoms. Most metals' empty p shells aren't projected on, so their neighbours' counts and shares take in part of that weight.", "These states are calculated without spin–orbit coupling, which would split Sb 5p."], "caution": "The crystal's structure or ground state is in some doubt; see the notes after the results.", "values": {"filled_shells": {"Ni 3d": {"electrons_per_atom": 8.9, "centre_eV": -1.98, "lower_mark_eV": -3.8, "upper_mark_eV": -0.7}, "Al 3p": {"electrons_per_atom": 2.4, "centre_eV": -4.29, "lower_mark_eV": -7.4, "upper_mark_eV": -1.9}, "Sb 5s": {"electrons_per_atom": 1.6, "centre_eV": -10.91, "lower_mark_eV": -12.8, "upper_mark_eV": -3.8}, "Sb 5p": {"electrons_per_atom": 3.5, "centre_eV": -5.5, "lower_mark_eV": -7.7, "upper_mark_eV": -2.5}}, "states_at_the_fermi_level_per_eV_per_atom": 0.62, "mean_states_per_eV_per_atom_in_ranges_from_the_fermi_level": {"−1.5 to 0 eV": 1.97, "−0.3 to 0 eV": 0.61, "0 to 0.3 eV": 0.38, "0 to 1.5 eV": 0.45}, "shares_at_the_fermi_level_percent": {"Ni 3d": 94, "Sb 5p": 2, "Al 3p": 1, "the rest": 2}, "states_at_the_fermi_level_per_eV_per_atom_of_its_element": {"Ni 3d": 0.78, "Al 3p": 0.055, "Sb 5s": 0.002, "Sb 5p": 0.12}}, "structure": {"cell": {"a": 3.614, "c": 7.193}, "sites": [["Ni", "1a", 0, 0, 0], ["Ni", "1b", 0, 0, 0.5], ["Ni", "4i", 0, 0.5, 0.2389], ["Al", "1c", 0.5, 0.5, 0], ["Sb", "1d", 0.5, 0.5, 0.5]], "relaxed_in": "r²SCAN", "starting_structure": "a calculated one, made by putting other elements into a structure from the Materials Project or the Crystallography Open Database and relaxing it with the learned potential PET-OMat"}, "ground_state": {"method": "r²SCAN", "program": "our DFT code", "energy_above_hull_meV_per_atom": 9, "magnetic_order": "antiferromagnetic", "kind_of_order_is_decided_in_this_method": false}, "notes_on_the_results": {"notes": ["Within 1.5 eV of the Fermi level the density of states, per eV and atom and averaged over about 0.1 eV, is highest (3.45) at −1.35 eV. It stays above half of that from −1.68 to −0.68 eV, which reaches beyond those 1.5 eV. Within 1.5 eV of the Fermi level it is lowest (0.28) at the upper end of that range.", "The remaining notes are on the crystal's structure and ground state.", "The magnetic order is undecided, since the lowest states are too close to rank with confidence. DFT often gives a metal weak moments that the real one lacks, so this one's may not be real."]}, "run_times": {"this_property": ["Our DFT code, r²SCAN single point with density of states (16 atoms, 300 k-points, 1,620-point k-mesh for the density of states, spin-polarised): 47 s on 16 vCPUs (AMD EPYC)."]}}